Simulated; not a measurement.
{"property": "binding energies and charge levels of a defect pair", "host": "monoclinic HfO₂", "formula": "HfO2", "space_group": "P2_1/c", "defect": "Ba on a site of Hf next to La on a site of Hf", "symbol": "Ba_Hf–La_Hf", "method": "The defects' values and the gaps are calculated by DFT, and not measured. The main ones are the hybrid HSE06's, with PBE0's and r²SCAN's beside them where those were obtained. The program is the DFT code, a plane-wave PAW code, at 420 eV, with one mean-value k-point in each supercell. In every functional the cell is held at r²SCAN's lattice, and the host's sites and the distances between them are r²SCAN's. At each charge r²SCAN relaxed many starts in the small cell (sites, bonds made or broken, spins and random moves), and the best of those in the main cell. HSE06 then relaxed the best few at the charges that might be stable, with further starts where a carrier might settle on one atom. PBE0, whose gap is wider, relaxed HSE06's lowest states again. Charged cells have Kumagai and Oba's correction (Phys. Rev. B 89, 195205), by our own code, with the static permittivity. Band edges are the perfect crystal's in the same functional, a hybrid's from a coarse mesh plus r²SCAN's change to a fine one, and they aren't shifted to the measured gap. As a check of the size, r²SCAN's lowest structures were relaxed again in the large cell. There is no spin–orbit coupling, dispersion term or vibrational energy. Each run's spin is collinear and fixed. Open shells with no net spin were tried only on dangling bonds in a covalent crystal, or where some moments had turned over by themselves. Holes on separate anions were mostly tried only with parallel spins, so their net spin is undecided.", "known_error": "Against 60 measured levels of pairs, most of them in Si and none a deep one in an oxide, this method's HSE06 missed by 0.09 eV on average and by at most 0.42, so close levels or spins may be in the wrong order, and 14 of the 60 came out metastable or at or beyond a band's edge. Against 18 measured binding energies HSE06 missed by 0.21 eV on average and by at most 0.74, nearly always binding too strongly. Other functionals' values weren't checked against measurements. Levels in wide-gap oxides and nitrides are probably less sure, since they move with the share of exact exchange. The large cell moved about 95% of r²SCAN's levels and bindings by 0.09 eV or less, though it tends to move a layered host's further. Searching 61 defects again, with three times the random moves, found a lower state in HSE06 for 5 of them, by 0.2 to 0.5 eV, and at 7 of 183 stable charges.", "definitions": "The two parts are nearest neighbours of their kinds of site, and an interstitial lies beside its partner or on an atom beside it. A binding energy is the separate parts' energy less the pair's, so it's positive where they attract. At a fixed charge the parts share it in the cheapest way that their counted states allow, which may leave a hole (h⁺) or an electron (e⁻) to the crystal. At a given Fermi level each has its own stable charge, and electrons come and go at that level. A neutral defect is the lowest of its neutral state and its charged ones with their carriers given to the crystal, at the band's edge or self-trapped. Each charge has the lowest sites, shape and spin that were found for it, so a level may join states on unlike sites. Levels are thermodynamic. Stable charges, structures and unlabelled values are HSE06's. A level at or just beyond an edge is of a localised state, and may lie inside the real gap, above all where HSE06's is too narrow. Another functional's values are for the same charges, from its own valence band, and may lie outside its own gap. They're left out where no such state was obtained in it, or its lowest isn't counted. A state isn't counted if a carrier has over 30% of its weight spread on the far half of the atoms, so shallow, hydrogen-like levels are missing, and such a donor or acceptor shows as charged across the gap. Nor is one in which the host breaks down at an extreme charge, by joining its anions with more holes than the parts bring or by further atoms leaving their sites, though most that have a milder charge's shape do count, as do most pairs with v_O at +2. Such states weren't searched in full. A state's energy is its cell's less the perfect cell's, with its electrons exchanged at the valence band's top and no reservoir for its atoms. Its nearest atoms are in Å from its middle. An atom's moment is the spin in its share of the cell, which can be a neighbour's dangling bond's. A small v is a vacancy.", "notes_with_values_in_HSE06_unless_they_name_another_method": ["Some of these results are doubtful; see the notes after them."], "band_gap_eV": {"HSE06": 5.69, "PBE0": 6.45, "r2SCAN": 4.59}, "binding_energies": {"at_fixed_charge": [{"reaction": "Ba_Hf(0) + La_Hf(0) → Ba_Hf–La_Hf(0)", "binding_eV": {"HSE06": 0.37, "PBE0": 0.38, "r2SCAN": 0.4, "r2SCAN_in_the_large_cell": 0.35}}, {"reaction": "Ba_Hf(0) + La_Hf(-1) → Ba_Hf–La_Hf(-1)", "binding_eV": {"HSE06": 0.25, "PBE0": 0.25, "r2SCAN": 0.27, "r2SCAN_in_the_large_cell": 0.23}}, {"reaction": "Ba_Hf(-2) + La_Hf(-1) → Ba_Hf–La_Hf(-3)", "binding_eV": {"HSE06": -0.11, "PBE0": -0.11, "r2SCAN": -0.08, "r2SCAN_in_the_large_cell": -0.08}}], "by_fermi_level_in_HSE06": [{"fermi_level": "the host's own trapped hole's", "reaction": "Ba_Hf(+1) + La_Hf(+2) + 3 e⁻ → Ba_Hf–La_Hf(0)", "doubt": "Undecided, since in HSE06 it would move by +0.6 eV with the rearranged states that aren't counted.", "binding_eV": {"HSE06": -0.58}}, {"fermi_level": "mid-gap", "reaction": "Ba_Hf(-2) + La_Hf(-1) → Ba_Hf–La_Hf(-3)", "binding_eV": {"HSE06": -0.11}}, {"fermi_level": "the conduction band's bottom", "reaction": "Ba_Hf(-2) + La_Hf(-1) → Ba_Hf–La_Hf(-3)", "binding_eV": {"HSE06": -0.11}}], "between_neutral_defects_in_HSE06": {"binding_eV": {"HSE06": 0.37}, "with_their_carriers_in_the_crystal": []}, "further_apart_in_r2SCAN": {"charge": -3, "about": "Some pairings beyond nearest neighbours, on the nearest pair's kinds of site, each relaxed once at its spin, with no search. A negative energy means that it's bound more strongly.", "pairings": [{"sites_apart_Å": 4.54, "energy_above_the_nearest_pair_eV": {"r2SCAN": 0.07}}]}}, "stable_charges_in_HSE06": [0, -1, -3], "charge_transition_levels": [{"transition": "(0/-1)", "above_valence_band_eV": {"HSE06": 0.86, "PBE0": 1.25, "r2SCAN": 0.27, "r2SCAN_in_the_large_cell": 0.29}, "below_conduction_band_in_HSE06_eV": 4.82}, {"transition": "(-1/-3)", "above_valence_band_eV": {"HSE06": 1.75, "PBE0": 2.13, "r2SCAN": 0.97, "r2SCAN_in_the_large_cell": 0.97}, "below_conduction_band_in_HSE06_eV": 3.94}], "levels_of_metastable_charges_between": [{"transition": "(-1/-2)", "above_valence_band_eV": {"HSE06": 1.84, "r2SCAN": 0.92}, "below_conduction_band_in_HSE06_eV": 3.85}, {"transition": "(-2/-3)", "above_valence_band_eV": {"HSE06": 1.66, "r2SCAN": 1.02}, "below_conduction_band_in_HSE06_eV": 4.02}], "parts_alone": {"Ba_Hf": {"stable_charges_in_HSE06": [1, 0, -2], "charge_transition_levels": [{"transition": "(+1/0)", "above_valence_band_eV": {"HSE06": 0.71, "r2SCAN": 0.14}, "below_conduction_band_in_HSE06_eV": 4.97}, {"transition": "(0/-2)", "above_valence_band_eV": {"HSE06": 1.57, "PBE0": 1.95, "r2SCAN": 0.79, "r2SCAN_in_the_large_cell": 0.81}, "below_conduction_band_in_HSE06_eV": 4.12}], "levels_of_metastable_charges_between": [{"transition": "(0/-1)", "above_valence_band_eV": {"HSE06": 1.62, "PBE0": 2.01, "r2SCAN": 0.71, "r2SCAN_in_the_large_cell": 0.7}, "below_conduction_band_in_HSE06_eV": 4.06}, {"transition": "(-1/-2)", "above_valence_band_eV": {"HSE06": 1.51, "PBE0": 1.89, "r2SCAN": 0.88, "r2SCAN_in_the_large_cell": 0.92}, "below_conduction_band_in_HSE06_eV": 4.18}]}, "La_Hf": {"stable_charges_in_HSE06": [2, 1, 0, -1], "charge_transition_levels": [{"transition": "(+2/+1)", "above_valence_band_eV": {"HSE06": 0.21, "PBE0": 0.59}, "below_conduction_band_in_HSE06_eV": 5.48}, {"transition": "(+1/0)", "above_valence_band_eV": {"HSE06": 0.35, "PBE0": 0.73}, "below_conduction_band_in_HSE06_eV": 5.34}, {"transition": "(0/-1)", "above_valence_band_eV": {"HSE06": 0.74, "PBE0": 1.12, "r2SCAN": 0.15, "r2SCAN_in_the_large_cell": 0.17}, "below_conduction_band_in_HSE06_eV": 4.95}]}}, "states": [{"method": "HSE06", "charge": 0, "stable_for_fermi_levels_eV": [0.0, 0.86], "net_spin_μB": 1, "structure": "One O lies between the sites, with 1 O at 1.45 Å, 3 Hf at 2.08 to 2.80 Å and 1 Ba at 2.68 Å. One Ba lies 0.57 Å from a 7-fold site of Hf, with 9 O at 2.41 to 3.37 Å. One La lies on a 7-fold site of Hf, with 8 O at 2.25 to 3.23 Å. A 3-fold site of O is empty, 1.19 Å from the O, 1.52 Å from the Ba and 5.25 Å from the La. Its largest moments, in μB, are 0.70 on O and 0.22 on O.", "energy_eV": {"HSE06": 19247.821}, "of_which_Kumagai_Oba_correction_eV": 0, "nearest_atoms": ["O 2.10 -1.29 0.55", "Ba -0.24 -0.22 -0.21", "La -2.86 2.49 -0.50", "O 3.39 -1.32 1.19", "Hf 2.22 -2.83 -0.84", "Hf 1.78 -0.24 2.38", "O -4.90 1.61 -0.87", "O -2.15 1.09 1.16", "O -4.10 4.34 0.20", "O -1.65 1.06 -1.97", "O -1.54 -1.60 -1.70", "O 0.34 2.10 -0.64", "O -1.70 3.81 1.21", "O -1.25 3.92 -1.67", "O -3.73 3.36 -2.63", "O -1.90 -1.64 1.12", "O 0.20 0.79 2.11", "O 2.80 1.23 0.91", "O 1.32 -1.76 -2.35", "O 3.74 -1.44 -1.56", "O 0.36 -3.48 -0.79", "O 0.58 -1.85 2.77", "O 2.90 -3.93 0.83", "Hf 4.41 0.12 -0.15", "O 1.01 4.17 0.12"], "next_state_found": {"method": "HSE06", "higher_by_eV": {"HSE06": 0.1}, "net_spin_μB": 1, "structure": "One O lies between the sites, with 1 O at 1.44 Å, 3 Hf at 2.07 to 2.79 Å and 1 Ba at 2.67 Å. One Ba lies 0.66 Å from a 7-fold site of Hf, with 10 O at 2.36 to 3.35 Å. One La lies on a 7-fold site of Hf, with 7 O at 2.25 to 2.47 Å. A 3-fold site of O is empty, 1.24 Å from the O, 1.44 Å from the Ba and 5.20 Å from the La. Its largest moments, in μB, are 0.77 on O."}}, {"method": "HSE06", "charge": -1, "stable_for_fermi_levels_eV": [0.86, 1.75], "net_spin_μB": 0, "structure": "One O lies between the sites, with 1 O at 1.44 Å, 3 Hf at 2.07 to 2.79 Å and 1 Ba at 2.68 Å. One Ba lies 0.60 Å from a 7-fold site of Hf, with 9 O at 2.37 to 3.32 Å. One La lies on a 7-fold site of Hf, with 7 O at 2.26 to 2.46 Å. A 3-fold site of O is empty, 1.22 Å from the O, 1.49 Å from the Ba and 5.23 Å from the La.", "energy_eV": {"HSE06": 19248.684}, "of_which_Kumagai_Oba_correction_eV": 0.1, "nearest_atoms": ["O 2.11 -1.28 0.55", "Ba -0.25 -0.25 -0.20", "La -2.86 2.50 -0.50", "O 3.41 -1.31 1.18", "Hf 2.22 -2.82 -0.84", "Hf 1.77 -0.21 2.36", "O -4.92 1.64 -0.86", "O -2.16 1.10 1.16", "O -4.11 4.35 0.19", "O -1.72 1.05 -1.97", "O 0.44 1.93 -0.84", "O -1.56 -1.60 -1.72", "O -1.26 3.93 -1.66", "O -1.70 3.82 1.20", "O -3.74 3.37 -2.63", "O -1.95 -1.64 1.13", "O 0.18 0.82 2.12", "O 2.79 1.24 0.90", "O 1.32 -1.75 -2.37", "O 3.74 -1.44 -1.56", "O 0.36 -3.46 -0.79", "O 0.56 -1.83 2.75", "O 2.89 -3.91 0.82", "Hf 4.39 0.16 -0.16"], "next_state_found": {"method": "HSE06", "higher_by_eV": {"HSE06": 0.22}, "net_spin_μB": 0, "structure": "One O lies between the sites, with 1 O at 1.44 Å, 2 Hf at 1.98 to 2.84 Å and 1 La at 2.39 Å. One O lies between the sites, with 2 Hf at 1.98 to 2.03 Å, 1 La at 2.62 Å and 1 Ba at 2.75 Å. One Ba lies 0.58 Å from a 7-fold site of Hf, with 9 O at 2.35 to 3.34 Å. One La lies on a 7-fold site of Hf, with 8 O at 2.29 to 2.62 Å. A 3-fold site of O is empty, 3.87 Å from the O, 1.26 Å from the O and 1.52 Å from the Ba. A 4-fold site of O is empty, 1.34 Å from the O, 1.28 Å from the O and 4.00 Å from the Ba. The two empty sites are 2.53 Å apart."}}, {"method": "HSE06", "charge": -2, "stable_for_fermi_levels_eV": null, "net_spin_μB": 1, "structure": "One Ba lies 0.44 Å from a 7-fold site of Hf, with 8 O at 2.38 to 3.27 Å. One La lies on a 7-fold site of Hf, with 7 O at 2.26 to 2.44 Å. Those two atoms are 3.67 Å apart. Of the host's other atoms, these have drawn together: O–Hf from 3.57 to 2.84 Å. Its largest moments, in μB, are 0.52 on O and 0.43 on O.", "energy_eV": {"HSE06": 19250.521}, "of_which_Kumagai_Oba_correction_eV": 0.442}, {"method": "HSE06", "charge": -3, "stable_for_fermi_levels_eV": [1.75, 5.69], "net_spin_μB": 0, "structure": "One Ba lies on a 7-fold site of Hf, with 7 O at 2.32 to 2.57 Å. One La lies on a 7-fold site of Hf, with 7 O at 2.27 to 2.44 Å. Those two atoms are 3.52 Å apart.", "energy_eV": {"HSE06": 19252.184}, "of_which_Kumagai_Oba_correction_eV": 0.878, "nearest_atoms": ["Ba 1.14 -1.33 0.16", "La -1.14 1.33 -0.16", "O -3.17 0.39 -0.52", "O -0.55 -0.06 1.57", "O -2.39 3.13 0.55", "O 3.30 -2.11 0.53", "O -0.08 -0.11 -1.72", "O 2.16 0.73 -0.52", "O 0.15 -2.85 -1.42", "O -2.01 2.15 -2.28", "O 0.48 2.72 -1.32", "O 0.05 2.61 1.55", "O -0.30 -2.89 1.52", "O 1.94 -0.42 2.43"], "next_state_found": {"method": "HSE06", "higher_by_eV": {"HSE06": 0.09}, "net_spin_μB": 0, "structure": "One Ba lies 0.33 Å from a 7-fold site of Hf, with 7 O at 2.38 to 2.64 Å. One La lies on a 7-fold site of Hf, with 7 O at 2.23 to 2.54 Å. Those two atoms are 3.64 Å apart. Of the host's other atoms, these have drawn together: O–Hf from 3.57 to 2.50 Å."}}, {"method": "HSE06", "charge": -5, "stable_for_fermi_levels_eV": null, "net_spin_μB": 0, "structure": "One Ba lies on a 7-fold site of Hf, with 7 O at 2.33 to 2.63 Å. One La lies on a 7-fold site of Hf, with 7 O at 2.21 to 2.55 Å. Those two atoms are 3.55 Å apart.", "energy_eV": {"HSE06": 19264.955}, "of_which_Kumagai_Oba_correction_eV": 2.197}], "search": {"charges_tried": [-5, -4, -3, -2, -1, 0, 1], "r2SCAN_relaxations_in_the_small_cell": 404, "r2SCAN_relaxations_in_the_main_cell": 44, "HSE06_relaxations": 42}, "host_crystal": {"lattice": "relaxed in r²SCAN", "primitive_cell_Å": ["5.1140 0.0000 -0.0063", "0.0000 5.1815 0.0000", "-0.8642 0.0000 5.2243"], "atoms_Å": ["Hf 0.8923 0.2168 1.5230", "Hf 3.3574 4.9648 3.6950", "Hf 3.7896 2.8075 1.0828", "Hf 0.4602 2.3740 4.1351", "O -0.1845 3.8465 2.7241", "O 4.4343 1.3350 2.4938", "O 4.0022 1.2557 5.1060", "O 0.2476 3.9258 0.1120", "O 1.6318 0.8613 3.4243", "O 2.6180 4.3202 1.7937", "O 2.1859 3.4521 4.4058", "O 2.0639 1.7294 0.8121"], "static_permittivity_in_r2SCAN_xx_yy_zz": [19.8, 18.3, 15.0], "supercells": {"small": {"atoms": 96, "nearest_image_Å": 10.6}, "main": {"atoms": 144, "nearest_image_Å": 12.4, "matrix": [[-1, 2, -1], [1, 2, 1], [2, -1, -1]], "k_point": [0.23, -0.23, -0.208]}, "large": {"atoms": 288, "nearest_image_Å": 15.9}}}, "notes_on_the_results": {"notes_with_values_in_HSE06_unless_they_name_another_method": ["Ba_Hf–La_Hf(0) has more of the host's atoms off their sites than at -3, so its further carriers may be held by the rearranged host as much as by the defect.", "Ba_Hf–La_Hf(-1) has more of the host's atoms off their sites than at -3, so its further carriers may be held by the rearranged host as much as by the defect.", "Ba_Hf–La_Hf(+1) has a state in which atoms of the host have joined or left their sites to take the further holes, which isn't counted. It would lie under the less positive charges for a Fermi level below 1.38 eV.", "Ba_Hf(+1) has more of the host's atoms off their sites than at -2, so its further carriers may be held by the rearranged host as much as by the defect.", "Ba_Hf(+1) wasn't searched in full, and its shape wasn't carried to further charges or to pairs, so a pair's binding against it may be too weak.", "Ba_Hf(0) has more of the host's atoms off their sites than at -2, so its further carriers may be held by the rearranged host as much as by the defect.", "Ba_Hf(+2) has a state in which atoms of the host have joined or left their sites to take the further holes, which isn't counted. It would lie under the less positive charges for a Fermi level below 0.75 eV.", "La_Hf(+1) has a state in which atoms of the host have joined or left their sites to take the further holes, which isn't counted. It would lie under the less positive charges for a Fermi level below 0.79 eV. The state that is given lies 0.49 eV above it.", "La_Hf(+2) has a state in which atoms of the host have joined or left their sites to take the further holes, which isn't counted. It would lie under the less positive charges for a Fermi level below 0.55 eV. The state that is given lies 0.54 eV above it.", "In HSE06 the host traps a hole by itself, 0.10 eV from the band's edge, so a further one that a defect holds no more than 0.05 eV deeper isn't counted."]}, "run_times": ["search of many r²SCAN relaxations, four at a time, in the small cell, 10 runs (96 atoms): 2,140 to 4,204 s each on 16 vCPUs (AMD EPYC).", "r²SCAN relaxation, in the main cell, 46 runs: 79 to 595 s each on 8 vCPUs (AMD EPYC, Intel Xeon).", "HSE06 band edges, in the primitive cell (12 atoms): 17 s on 32 vCPUs (AMD EPYC).", "r²SCAN band edges, in the primitive cell, 2 runs (12 atoms): 8 to 42 s each on 32 vCPUs (AMD EPYC).", "HSE06 relaxation, in the main cell, 43 runs: 7 to 44 s each on one H100.", "r²SCAN relaxation, in the large cell: 94 s on 32 vCPUs (AMD EPYC).", "r²SCAN relaxation, in the large cell, 3 runs: 8 to 15 s each on one H100.", "PBE0 relaxation, in the main cell, 4 runs: 6 to 11 s each on one H100.", "PBE0 band edges, in the primitive cell (12 atoms): 15 s on 32 vCPUs (AMD EPYC)."]}